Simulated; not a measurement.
{"formula": "SrCd2Sb2", "space_group": "P-3m1", "property": "a calculation that gave no result", "of": "the gap in a hybrid that is tuned to an exact condition in this crystal", "method": {"name": "an optimally tuned hybrid, starting from the crystal as relaxed in r²SCAN+rVV10", "program": "Our DFT code; Quantum ESPRESSO 7.5 and the patched development version 8.0dev_s227 for the tuning; Wannier90 4.0.3", "in_general": "It is a PBE-based variant of Wing et al.'s hybrid (arXiv:2012.03278). Exact exchange has a share 1/ε∞ at long range. At short range it is tuned until removing an electron from a valence Wannier function costs its level's depth. Elements beyond Ni bring spin–orbit coupling. On 16 simple solids' measured cells, ours missed measured gaps by 0.13 eV on average, 0.4 at worst, allowing for omitted zero-point motion. Quantum ESPRESSO gives the energies, Wannier90 the function, pydefect the images' term and our DFT code the bands. Our own scripts find the share and the function's level and spread, and take spin–orbit coupling and off-mesh edges from a simpler hybrid."}, "notes": ["Its times may leave out other runs that it had begun."], "structure": {"cell": {"a": 4.723, "c": 7.816}, "sites": [["Sr", "1a", 0, 0, 0], ["Cd", "2d", "1/3", "2/3", 0.3691], ["Sb", "2d", "1/3", "2/3", 0.7496]], "relaxed_in": "r²SCAN+rVV10", "starting_structure": "a measured one from the Crystallography Open Database"}, "notes_on_the_results": {"notes": ["The electrons did not reach self-consistency in the tuning's supercell."]}, "run_times": {"this_calculation": ["Quantum ESPRESSO and Wannier90, range-separated hybrid ΔSCF removal energy of a Wannier function, from a neutral and a charged supercell, with its SCF unconverged (reduced cutoffs): 1.9 h on 16 vCPUs (Intel Xeon).", "Quantum ESPRESSO, PBEsol ground state, unfinished (5 atoms): 27 s on 16 vCPUs (Intel Xeon)."]}}